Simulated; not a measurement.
{"material": "amorphous SiO₂/largely crystalline HfO₂ with an oxide layer of 75% P and 25% Pr", "family": "dipole layers between amorphous silica and largely crystalline hafnia", "design": {"dopant": "P", "codopant": "Pr", "share": 25}, "added_cations_1e14_per_cm2": {"P": 5.44, "Pr": 1.81}, "method": "Learned potentials made this structure. NEP89 quenched the two films, and PET-MAD relaxed them, and then, with every mass set to 25 u, melted the middle of the stack at 5000 K, held it at 3200 K for 4.5 ps, cooled it to 1400 K in 9 ps and then to 100 K, and relaxed it. r²SCAN in our DFT code at 500 eV (PAW, Γ point, dipole correction) then relaxed it for up to 12 steps, towards 0.12 eV/Å. Atoms tagged 0 stayed where the potentials put them, and those tagged 2 moved as one body. The undoped stacks' and crystalline oxides' values were calculated beforehand in our DFT code, with the same PAW files. A threshold shift is the vacuum step of a blank, which is the same stack with a layer of HfO₂, less this stack's. The learned potential is poor for open 4f shells, so it melted La in place of Pr, and only the DFT relaxation tells the two apart. There Pr is trivalent, with its 4f electrons held in the core, so their levels are left out of the gap. In trials with P alone, no chain of bonds joined the silica to the hafnia in 3 of 16 cells. The shift of such a cell is that of two separate faces with the oxide between them, and not of a bonded gate stack.", "check_against_measurements": "This method missed its check: for six elements, differences between mean shifts were 0.32 V off, where 0.25 was allowed and predicting no change gives 0.44. That supports a large change's direction, and not its size. The other quantities are unchecked. No measured shift was compared for P. No measured shift was compared for Pr.", "limits": "There is no silicon channel, gate metal or fixed charge, and the layer was put at the interface by hand. The potentials have no explicit long-range electrostatics. PET-MAD's energies favour large dipoles more than r²SCAN's do, so it probably exaggerates differences between layers. The slab's free faces can set its gap. The melt's height is fixed by an assumed volume for each oxide, which the added thickness mostly repeats.", "note": "This is one small glass. Its step scatters from glass to glass by 0.6 to 1.2 V, depending on the layer, so only the mean of many is a prediction. A state's shares are as our DFT code divides it among the atoms, and another division would give other shares.", "caution": "Some of these results are doubtful; see the notes after them.", "zero_of_the_shifts": "The blank only adds HfO₂ to HfO₂, which should shift nothing, yet its vacuum step lies 0.26 ± 0.05 V from that of the stack with no layer, for an unknown cause. So the zero of these shifts is unsure by about that much, and those from the blank were mostly more negative than the measured ones.", "threshold_shift_of_all_cells_V": {"mean": -0.481, "standard_error": 0.098, "cells": 127, "mean_from_the_stack_with_no_layer": -0.208}, "r2SCAN": {"vacuum_step_hafnia_less_silica_eV": -1.469, "slab_gap_eV": 4.402, "highest_filled_state_shares": {"O": 0.95, "Si": 0.0, "Hf": 0.05, "P": 0.0, "Pr": 0.0}, "lowest_empty_state_shares": {"O": 0.4, "Si": 0.0, "Hf": 0.6, "P": 0.0, "Pr": 0.0}, "threshold_shift_V": -0.191, "largest_force_left_eV_per_angstrom": 0.12, "dopants": {"P": {"effective_coordination_number": 3.87, "oxygen_bond_angstrom": 1.535, "share_of_its_oxygens_on_Si": 0.05, "share_of_its_oxygens_on_Hf": 0.43}, "Pr": {"effective_coordination_number": 4.84, "oxygen_bond_angstrom": 2.358, "share_of_its_oxygens_on_Si": 0.18, "share_of_its_oxygens_on_Hf": 0.09}}, "Si_O_Si_bridges": 48, "oxygens_on_one_Si": 1, "O_O_bonds": 0}, "structure_from_the_learned_potentials": {"cell_angstrom": [10.5, 10.5, 30.0], "elements": "O O O O O O Si O O O O Si O Si O O O O O O Si Si O O O Si O O Si Si O O Si O O O Si Si O O O Si O Si O Si O O O O O Si Si Si O O Si Si O Si O Si O Si O O O Si O O O Si O Hf Hf O O Hf O Hf Hf O O Hf O O Hf O O O O O Hf Hf Hf O O O O O O Hf O Hf O O O Hf O Hf O Hf Hf Hf O O Hf O O O O O O Hf O O O O O O O O Hf O O O Hf Hf O O Hf Hf O O O P O P O O Pr O P O O O O O P O O O Pr O P O O O O P", "tags": "01110010100100101010101110010100001011001011010001100111001001001101110112221122112222222111111122212222122211122111112121111222112112212122211111111111111111111111111111", "positions_angstrom": [[5.513, 0.102, 5.451], [9.714, 0.707, 9.816], [9.656, 8.866, 11.021], [6.275, 7.073, 10.125], [1.048, 9.253, 6.214], [4.401, 6.578, 8.339], [4.32, 3.532, 9.539], [0.268, 1.223, 5.41], [5.71, 1.03, 12.441], [9.171, 1.807, 7.396], [7.974, 6.078, 5.282], [4.465, 2.04, 12.13], [6.774, 4.021, 6.26], [9.333, 6.546, 8.023], [5.686, 6.124, 12.511], [2.059, 8.61, 8.528], [8.171, 0.294, 11.957], [5.366, 3.629, 8.342], [9.353, 6.645, 9.645], [2.837, 3.448, 8.901], [5.094, 7.694, 9.228], [8.251, 4.642, 6.06], [3.092, 5.91, 12.371], [10.444, 6.509, 12.126], [4.605, 3.581, 12.768], [6.03, 10.327, 8.465], [4.247, 4.987, 6.297], [6.248, 8.914, 12.065], [10.263, 1.562, 8.548], [2.438, 8.55, 10.11], [8.074, 7.434, 7.469], [4.642, 2.486, 6.043], [9.298, 1.867, 5.776], [9.106, 3.44, 5.338], [0.317, 0.487, 12.252], [2.879, 0.58, 5.95], [6.608, 10.455, 11.616], [1.49, 5.923, 11.818], [4.71, 0.629, 7.924], [7.489, 8.835, 5.355], [3.113, 1.223, 12.595], [4.408, 0.924, 6.334], [1.76, 7.315, 10.836], [1.829, 0.819, 11.649], [7.22, 0.104, 7.411], [4.416, 5.091, 12.073], [5.75, 8.758, 8.228], [9.016, 5.047, 7.45], [2.831, 7.26, 6.394], [1.644, 2.161, 10.812], [2.144, 9.999, 10.78], [1.318, 0.357, 6.33], [1.547, 7.996, 7.121], [1.493, 3.427, 9.834], [5.616, 7.837, 14.895], [1.349, 4.789, 10.637], [7.268, 7.373, 6.035], [4.265, 6.544, 6.717], [8.031, 6.997, 11.999], [5.257, 3.793, 6.729], [1.049, 0.831, 7.867], [6.48, 7.351, 11.682], [5.643, 7.14, 6.075], [7.098, 10.354, 5.8], [4.516, 2.25, 10.519], [4.06, 8.406, 10.229], [0.276, 7.023, 7.403], [9.61, 10.462, 11.256], [4.547, 4.826, 10.489], [0.184, 3.074, 8.975], [8.124, 0.929, 5.138], [9.445, 7.264, 11.141], [2.267, 10.137, 21.22], [0.455, 1.856, 24.431], [0.456, 7.11, 24.43], [5.708, 3.009, 24.853], [9.096, 4.518, 21.195], [5.433, 3.705, 19.461], [9.209, 8.26, 24.854], [9.206, 9.695, 23.326], [0.485, 0.34, 20.596], [7.421, 7.314, 19.118], [2.201, 8.258, 24.856], [7.455, 7.112, 24.435], [7.455, 0.606, 22.845], [3.955, 0.606, 22.843], [2.206, 4.444, 23.333], [5.706, 8.26, 24.862], [9.206, 5.818, 24.803], [5.739, 4.675, 21.265], [4.225, 2.373, 20.306], [5.71, 10.102, 21.057], [5.834, 8.537, 19.412], [1.026, 5.175, 17.475], [7.647, 0.602, 20.719], [7.075, 4.814, 16.354], [7.459, 3.332, 23.038], [3.956, 5.857, 22.848], [0.459, 5.849, 22.85], [7.035, 2.291, 20.016], [0.457, 3.323, 23.041], [3.955, 7.108, 24.434], [5.703, 0.568, 24.8], [2.205, 9.693, 23.325], [3.836, 8.084, 19.569], [0.456, 8.573, 23.031], [2.208, 5.816, 24.804], [5.707, 4.449, 23.329], [4.18, 5.192, 19.199], [3.949, 0.558, 20.643], [0.69, 2.814, 14.54], [5.705, 9.697, 23.33], [9.209, 4.447, 23.332], [7.386, 6.03, 20.755], [5.716, 7.235, 20.969], [0.095, 4.308, 19.102], [8.796, 3.394, 19.451], [7.55, 9.816, 19.219], [2.204, 3.005, 24.861], [2.379, 6.511, 17.449], [3.956, 3.331, 23.044], [1.866, 7.153, 20.596], [2.177, 4.778, 21.249], [3.773, 6.249, 20.771], [4.765, 10.053, 16.094], [9.205, 0.566, 24.798], [3.957, 8.58, 23.045], [0.455, 0.599, 22.846], [9.5, 1.657, 20.247], [7.163, 2.516, 15.352], [7.455, 5.858, 22.85], [9.252, 7.052, 20.874], [9.16, 8.36, 19.321], [9.206, 3.008, 24.858], [5.704, 5.818, 24.802], [7.306, 4.714, 19.221], [7.456, 1.862, 24.427], [0.406, 5.714, 20.691], [7.455, 8.58, 23.044], [2.204, 0.563, 24.797], [3.955, 1.858, 24.429], [1.969, 7.977, 18.723], [4.568, 10.458, 18.611], [0.489, 9.401, 19.233], [9.276, 9.777, 21.161], [7.062, 3.312, 16.656], [9.261, 4.223, 13.898], [3.778, 10.365, 17.291], [9.236, 8.701, 17.248], [8.427, 2.932, 17.402], [9.404, 1.643, 15.334], [6.407, 0.11, 10.008], [5.752, 8.72, 16.066], [2.668, 9.369, 17.319], [0.564, 1.408, 17.085], [3.154, 1.272, 17.005], [1.198, 4.85, 13.235], [5.515, 8.096, 17.411], [0.266, 4.253, 14.261], [2.084, 3.378, 17.572], [9.351, 9.868, 15.024], [0.154, 6.783, 18.68], [7.486, 5.704, 14.346], [1.887, 1.361, 19.209], [1.815, 1.894, 17.751], [8.532, 7.5, 15.17], [0.325, 5.058, 15.617], [7.155, 9.47, 16.052], [5.864, 2.966, 17.535], [8.656, 8.83, 15.868]]}, "structure_after_r2SCAN": {"cell_angstrom": [10.5, 10.5, 30.0], "elements": "O O O O O O Si O O O O Si O Si O O O O O O Si Si O O O Si O O Si Si O O Si O O O Si Si O O O Si O Si O Si O O O O O Si Si Si O O Si Si O Si O Si O Si O O O Si O O O Si O Hf Hf O O Hf O Hf Hf O O Hf O O Hf O O O O O Hf Hf Hf O O O O O O Hf O Hf O O O Hf O Hf O Hf Hf Hf O O Hf O O O O O O Hf O O O O O O O O Hf O O O Hf Hf O O Hf Hf O O O P O P O O Pr O P O O O O O P O O O Pr O P O O O O P", "tags": "01110010100100101010101110010100001011001011010001100111001001001101110112221122112222222111111122212222122211122111112121111222112112212122211111111111111111111111111111", "positions_angstrom": [[5.513, 0.102, 5.451], [9.74, 0.695, 9.818], [9.717, 8.832, 11.005], [6.268, 7.084, 10.154], [1.048, 9.253, 6.214], [4.401, 6.578, 8.339], [4.321, 3.512, 9.534], [0.268, 1.223, 5.41], [5.763, 1.032, 12.418], [9.171, 1.807, 7.396], [7.974, 6.078, 5.282], [4.499, 2.017, 12.109], [6.774, 4.021, 6.26], [9.333, 6.546, 8.023], [5.794, 6.024, 12.484], [2.059, 8.61, 8.528], [8.214, 0.239, 11.949], [5.366, 3.629, 8.342], [9.372, 6.625, 9.641], [2.837, 3.448, 8.901], [5.097, 7.698, 9.238], [8.251, 4.642, 6.06], [3.204, 5.996, 12.298], [10.51, 6.452, 12.112], [4.625, 3.556, 12.75], [6.03, 10.327, 8.465], [4.247, 4.987, 6.297], [6.285, 8.892, 12.075], [10.263, 1.562, 8.548], [2.454, 8.616, 10.102], [8.074, 7.434, 7.469], [4.642, 2.486, 6.043], [9.298, 1.867, 5.776], [9.106, 3.44, 5.338], [0.344, 0.454, 12.265], [2.879, 0.58, 5.95], [6.644, 10.43, 11.613], [1.582, 5.948, 11.769], [4.71, 0.629, 7.924], [7.489, 8.835, 5.355], [3.163, 1.174, 12.566], [4.408, 0.924, 6.334], [1.779, 7.42, 10.892], [1.848, 0.869, 11.638], [7.22, 0.104, 7.411], [4.476, 5.074, 12.056], [5.75, 8.758, 8.228], [9.016, 5.047, 7.45], [2.831, 7.26, 6.394], [1.624, 2.271, 10.911], [2.135, 10.102, 10.682], [1.318, 0.357, 6.33], [1.547, 7.996, 7.121], [1.497, 3.466, 9.832], [6.392, 7.472, 14.637], [1.418, 4.896, 10.513], [7.268, 7.373, 6.035], [4.265, 6.544, 6.717], [8.094, 6.961, 11.986], [5.257, 3.793, 6.729], [1.049, 0.831, 7.867], [6.533, 7.321, 11.715], [5.643, 7.14, 6.075], [7.098, 10.354, 5.8], [4.518, 2.22, 10.499], [4.07, 8.459, 10.214], [0.276, 7.023, 7.403], [9.644, 10.422, 11.239], [4.58, 4.796, 10.476], [0.187, 3.066, 8.994], [8.124, 0.929, 5.138], [9.509, 7.23, 11.142], [3.082, 9.42, 20.946], [1.269, 1.091, 24.182], [1.27, 6.346, 24.18], [6.522, 2.244, 24.604], [9.896, 3.757, 20.937], [6.226, 2.95, 19.206], [10.023, 7.495, 24.605], [10.02, 8.931, 23.076], [1.294, -0.362, 20.325], [8.234, 6.596, 18.897], [3.014, 7.493, 24.606], [8.269, 6.347, 24.185], [8.269, -0.158, 22.596], [4.769, -0.159, 22.594], [3.02, 3.68, 23.084], [6.52, 7.495, 24.613], [10.02, 5.053, 24.554], [6.542, 3.923, 21.01], [5.0, 1.651, 20.086], [6.529, 9.349, 20.828], [6.651, 7.816, 19.192], [1.706, 4.546, 17.186], [8.471, -0.118, 20.469], [7.589, 3.982, 15.911], [8.273, 2.568, 22.789], [4.769, 5.093, 22.598], [1.272, 5.084, 22.601], [7.831, 1.573, 19.78], [1.271, 2.558, 22.791], [4.769, 6.344, 24.185], [6.516, -0.196, 24.55], [3.018, 8.928, 23.075], [4.666, 7.319, 19.269], [1.269, 7.808, 22.782], [3.022, 5.051, 24.555], [6.521, 3.684, 23.079], [4.984, 4.45, 18.927], [4.78, -0.161, 20.454], [1.007, 2.532, 14.097], [6.519, 8.932, 23.081], [10.023, 3.682, 23.082], [8.196, 5.286, 20.507], [6.52, 6.494, 20.738], [0.849, 3.624, 18.827], [9.574, 2.668, 19.156], [8.353, 9.099, 18.987], [3.017, 2.24, 24.612], [3.119, 5.831, 17.129], [4.77, 2.566, 22.794], [2.69, 6.389, 20.294], [2.978, 4.021, 20.999], [4.594, 5.49, 20.503], [5.602, 9.571, 15.924], [10.018, -0.199, 24.549], [4.77, 7.815, 22.796], [1.269, -0.166, 22.597], [10.277, 0.925, 19.967], [7.895, 1.59, 15.153], [8.268, 5.094, 22.601], [10.071, 6.308, 20.637], [9.981, 7.638, 19.09], [10.02, 2.243, 24.609], [6.518, 5.053, 24.553], [8.093, 4.0, 18.955], [8.27, 1.098, 24.178], [1.219, 4.966, 20.436], [8.269, 7.815, 22.794], [3.018, -0.201, 24.547], [4.768, 1.094, 24.18], [2.794, 7.27, 18.439], [5.331, 9.803, 18.426], [1.313, 8.69, 18.989], [10.097, 9.052, 20.913], [7.768, 2.533, 16.345], [9.553, 4.038, 13.679], [4.558, 9.768, 17.1], [10.029, 8.071, 17.032], [9.181, 2.319, 17.084], [10.136, 0.966, 15.027], [6.432, 0.097, 10.006], [6.61, 8.295, 15.85], [3.498, 8.717, 17.069], [1.328, 0.763, 16.72], [3.913, 0.657, 16.809], [1.414, 4.762, 13.082], [6.425, 7.553, 17.14], [0.536, 3.981, 14.032], [2.78, 2.753, 17.252], [10.248, 9.163, 14.774], [0.935, 6.106, 18.431], [7.746, 5.384, 14.142], [2.544, 0.764, 18.927], [2.525, 1.273, 17.467], [9.175, 6.873, 15.019], [0.73, 4.567, 15.48], [8.018, 9.004, 15.812], [6.637, 2.168, 17.312], [9.473, 8.207, 15.643]]}, "notes_on_the_results": {"known_limit": "Where our DFT code holds a lanthanide's 4f shell in the core, it uses pslibrary's PAW files with an added f projector. That projector was set by agreement with VASP, so a repeat in VASP isn't wholly independent. "}, "run_times": ["melt and quench of 2 cells with the learned potential PET-MAD, 64 runs (170 atoms): 2,153 to 7,219 s each on 4 vCPUs (AMD EPYC, Intel Xeon).", "r²SCAN relaxation in our DFT code, 128 runs (170 atoms): 154 to 1,458 s each on 16 vCPUs (AMD EPYC, Intel Xeon).", "HSE06 single point in our DFT code, 4 runs (170 atoms): 589 to 889 s each on 16 vCPUs (AMD EPYC, Intel Xeon)."]}